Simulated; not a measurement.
{"formula": "P2O5", "space_group": "P4_12_12", "property": "band gap", "method": {"name": "HSE06, without phonons or spin–orbit coupling, but for the values that name the coupling", "program": "dft"}, "structure": {"cell": {"a": 8.019, "c": 4.352}, "sites": [["P", "4a", 0.0971, 0.0971, 0], ["P", "4a", 0.7165, 0.7165, 0], ["O", "4a", 0.4503, 0.4503, 0], ["O", "8b", 0.0313, 0.7574, 0.6628], ["O", "8b", 0.1608, 0.2577, 0.7625]], "relaxed_in": "r²SCAN", "starting_structure": "a guess, made by putting other elements into another crystal's structure, and relaxing or resizing it with learned potentials"}, "values": {"band_gap_eV": 6.32, "gap_type": "direct", "valence_top_at": "Γ", "conduction_bottom_at": "Γ", "least_direct_gap_eV": 6.32, "band_gap_with_spin_orbit_eV": 6.32}, "measured": ["Measured on P2O5 (amorphous): optical gap 8.6 eV (UV absorption edge)."], "ground_state": {"method": "r²SCAN", "program": "dft", "energy_above_hull_meV_per_atom": 28, "band_gap_eV": 5.06, "magnetic_order": "none"}, "notes_on_the_results": {"notes": ["Spin–orbit coupling doesn't change the gap in r²SCAN on this structure, and so is taken not to change HSE06's.", "The remaining notes are on the crystal's structure and ground state.", "The crystal's relaxation began in space group P2_12_12_1 with 28 atoms in the primitive cell, and ended within 0.03 Å of the higher symmetry of space group P4_12_12.", "The crystal lies 28 meV per atom above another structure of this formula, a measured one (COD 2003536) in space group Pnma, whose strongest bonds, judged by their lengths, form layers."], "on_the_method": {"known_error": "In our tests on 19 crystals other than halides to which it gave over 6 eV, HSE06 missed the measured gap, mostly an edge of absorption, by 0.65 eV on average, and was usually too narrow."}}, "run_times": {"this_property": ["HSE06 single point with band energies (28 atoms, 45 k-points, bands at 3 k-points): 34 s on 16 vCPUs (AMD EPYC).", "r²SCAN+SOC single point with band energies (28 atoms, 32 k-points, with a search for the band edges over many further k-points): 78 s on 16 vCPUs (AMD EPYC).", "Together these used 30 vCPU-minutes.", "Of these, the runs added for a study of the band edges with spin–orbit coupling (methods run: r²SCAN+SOC) used 21 vCPU-minutes.", "A calculation may also rest on runs that weren't added for it."]}}